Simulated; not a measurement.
{"formula": "Na2PtSe2", "space_group": "Cmc2_1", "property": "infrared spectrum", "method": {"name": "r²SCAN, from the harmonic vibrations at Γ and the Born charges", "program": "dft", "known_error": "In our tests of r²SCAN on 200 measured infrared and Raman lines of 41 crystals, half of the frequencies were within 1.6% and nine in ten within 7%, soft ones worst, but no intensity was compared with a measurement."}, "notes": ["By symmetry, the optical modes are 5A2, seen in Raman spectra alone; and 9A1 + 4B1 + 9B2, seen in both Raman and infrared spectra.", "Only a few kinds of bond are examined in naming a mode's motion, so it may also stretch others.", "The lines are at their harmonic, transverse frequencies. Stability away from Γ wasn't calculated. Intensities are areas, averaged over directions and for a mole of the formula as it's written. A relative one has the largest as 100, and is null where symmetry forbids the line. Brackets give the direction of the field that is absorbed. Only the main shares of the kinetic energy are given.", "The values leave out spin–orbit coupling.", "The remaining notes are on the crystal's structure and ground state.", "The gap in r²SCAN is typically 20 to 30% too narrow, by our tests."], "structure": {"cell": {"a": 3.709, "b": 10.748, "c": 11.309}, "sites": [["Na", "4a", 0, 0.0618, 0], ["Na", "4a", 0, 0.3253, 0.2287], ["Pt", "4a", 0, 0.3632, 0.882], ["Se", "4a", 0, 0.0511, 0.2611], ["Se", "4a", 0, 0.2225, 0.503]], "relaxed_in": "r²SCAN", "starting_structure": "a calculated one from the Materials Project"}, "values": {"infrared_active_lines": 22, "strongest_line_cm-1": 217, "its_intensity_km_per_mol": 140, "total_intensity_km_per_mol": 610, "highest_polar_longitudinal_frequency_cm-1": 234, "lines": [{"frequency_cm-1": 21, "symmetry": "A2", "relative_intensity": null, "raman_active": true, "kinetic_energy": "Pt 52%, Se 40%"}, {"frequency_cm-1": 36, "symmetry": "A1 (∥ c)", "relative_intensity": 0, "raman_active": true, "kinetic_energy": "Pt 55%, Se 37%"}, {"frequency_cm-1": 54, "symmetry": "B2 (∥ b)", "relative_intensity": 0, "raman_active": true, "kinetic_energy": "Pt 64%, Se 35%"}, {"frequency_cm-1": 63, "symmetry": "A1 (∥ c)", "relative_intensity": 4, "raman_active": true, "kinetic_energy": "Se 77%, Na 20%"}, {"frequency_cm-1": 78, "symmetry": "B2 (∥ b)", "relative_intensity": 0, "raman_active": true, "kinetic_energy": "Se 77%, Na 20%"}, {"frequency_cm-1": 88, "symmetry": "A2", "relative_intensity": null, "raman_active": true, "kinetic_energy": "Na 97%"}, {"frequency_cm-1": 90, "symmetry": "B1 (∥ a)", "relative_intensity": 54, "raman_active": true, "kinetic_energy": "Na 93%"}, {"frequency_cm-1": 97, "symmetry": "A1 (∥ c)", "relative_intensity": 70, "raman_active": true, "kinetic_energy": "Na 85%"}, {"frequency_cm-1": 102, "symmetry": "B2 (∥ b)", "relative_intensity": 11, "raman_active": true, "kinetic_energy": "Na 45%, Pt 30%, Se 25%"}, {"frequency_cm-1": 111, "symmetry": "A2", "relative_intensity": null, "raman_active": true, "kinetic_energy": "Na 92%"}, {"frequency_cm-1": 111, "symmetry": "B1 (∥ a)", "relative_intensity": 25, "raman_active": true, "kinetic_energy": "Na 93%"}, {"frequency_cm-1": 120, "symmetry": "A1 (∥ c)", "relative_intensity": 5, "raman_active": true, "kinetic_energy": "Se 44%, Pt 36%, Na 20%"}, {"frequency_cm-1": 134, "symmetry": "B2 (∥ b)", "relative_intensity": 4, "raman_active": true, "kinetic_energy": "Na 64%, Se 21%, Pt 15%"}, {"frequency_cm-1": 151, "symmetry": "A1 (∥ c)", "relative_intensity": 2, "raman_active": true, "kinetic_energy": "Na 83%"}, {"frequency_cm-1": 156, "symmetry": "B2 (∥ b)", "relative_intensity": 4, "raman_active": true, "kinetic_energy": "Na 83%, Se 17%"}, {"frequency_cm-1": 163, "symmetry": "A1 (∥ c)", "relative_intensity": 0, "raman_active": true, "kinetic_energy": "Na 77%, Se 21%"}, {"frequency_cm-1": 169, "symmetry": "B2 (∥ b)", "relative_intensity": 59, "raman_active": true, "kinetic_energy": "Na 70%, Se 29%"}, {"frequency_cm-1": 182, "symmetry": "A2", "relative_intensity": null, "raman_active": true, "kinetic_energy": "Se 97%", "motion": "stretches Pt–Se"}, {"frequency_cm-1": 182, "symmetry": "B1 (∥ a)", "relative_intensity": 0, "raman_active": true, "kinetic_energy": "Se 97%", "motion": "stretches Pt–Se"}, {"frequency_cm-1": 190, "symmetry": "A1 (∥ c)", "relative_intensity": 12, "raman_active": true, "kinetic_energy": "Na 61%, Se 38%"}, {"frequency_cm-1": 195, "symmetry": "B2 (∥ b)", "relative_intensity": 51, "raman_active": true, "kinetic_energy": "Na 85%"}, {"frequency_cm-1": 213, "symmetry": "A1 (∥ c)", "relative_intensity": 10, "raman_active": true, "kinetic_energy": "Se 60%, Pt 33%", "motion": "stretches Pt–Se"}, {"frequency_cm-1": 216, "symmetry": "B2 (∥ b)", "relative_intensity": 12, "raman_active": true, "kinetic_energy": "Se 69%, Pt 18%", "motion": "stretches Pt–Se"}, {"frequency_cm-1": 217, "symmetry": "B1 (∥ a)", "relative_intensity": 100, "raman_active": true, "kinetic_energy": "Se 56%, Pt 44%", "motion": "stretches Pt–Se"}, {"frequency_cm-1": 218, "symmetry": "A2", "relative_intensity": null, "raman_active": true, "kinetic_energy": "Se 57%, Pt 43%", "motion": "stretches Pt–Se"}, {"frequency_cm-1": 221, "symmetry": "B2 (∥ b)", "relative_intensity": 0, "raman_active": true, "kinetic_energy": "Se 72%, Pt 19%", "motion": "stretches Pt–Se"}, {"frequency_cm-1": 227, "symmetry": "A1 (∥ c)", "relative_intensity": 13, "raman_active": true, "kinetic_energy": "Se 69%, Na 27%"}]}, "ground_state": {"method": "r²SCAN", "program": "dft", "energy_above_hull_meV_per_atom": 0, "magnetic_order": "none"}, "notes_on_the_results": {"notes": ["The Born charges, as means over directions and each element's atoms, are 1.23 for Na, 0.44 for Pt and −1.45 for Se. A line's dipole needn't follow from the mean Born charges, since their principal values run from −1.20 to 2.24 for Pt and from −2.23 to −0.96 for Se.", "The remaining notes are on the crystal's structure and ground state.", "An estimate puts this formula's other structure higher. It rests on a stored DFT result in the DFT code's r²SCAN+rVV10, shifted by a fit to the scale of the DFT code's r²SCAN. Only the shift depends on a structure that a learned potential relaxed."]}, "run_times": {"this_property": ["r²SCAN DFPT Γ-point phonons, permittivity and Born charges with their ground state (10 atoms, 80 k-points, further k-points of its own for the field's response): 51 s on 16 vCPUs (AMD EPYC)."]}}